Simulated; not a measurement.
{"property": "charge levels of a point defect", "host": "monoclinic HfO₂", "formula": "HfO2", "space_group": "P2_1/c", "defect": "Lu on a site of Hf", "symbol": "Lu_Hf", "method": "The defects' values and the gaps are calculated by DFT, and not measured. The main ones are the hybrid HSE06's, with PBE0's and r²SCAN's beside them where those were obtained. The program is the DFT code, a plane-wave PAW code, at 420 eV, with one mean-value k-point in each supercell. In every functional the cell is held at r²SCAN's lattice, and the host's sites and the distances between them are r²SCAN's. At each charge r²SCAN relaxed many starts in the small cell (sites, bonds made or broken, spins and random moves), and the best of those in the main cell. HSE06 then relaxed the best few at the charges that might be stable, with further starts where a carrier might settle on one atom. PBE0, whose gap is wider, relaxed HSE06's lowest states again. Charged cells have Kumagai and Oba's correction (Phys. Rev. B 89, 195205), by our own code, with the static permittivity. Band edges are the perfect crystal's in the same functional, a hybrid's from a coarse mesh plus r²SCAN's change to a fine one, and they aren't shifted to the measured gap. As a check of the size, r²SCAN's lowest structures were relaxed again in the large cell. There is no spin–orbit coupling, dispersion term or vibrational energy. Each run's spin is collinear and fixed. Open shells with no net spin were tried only on dangling bonds in a covalent crystal, or where some moments had turned over by themselves. Holes on separate anions were mostly tried only with parallel spins, so their net spin is undecided.", "known_error": "Against 60 measured levels of pairs, most of them in Si and none a deep one in an oxide, this method's HSE06 missed by 0.09 eV on average and by at most 0.42, so close levels or spins may be in the wrong order, and 14 of the 60 came out metastable or at or beyond a band's edge. Against 18 measured binding energies HSE06 missed by 0.21 eV on average and by at most 0.74, nearly always binding too strongly. Other functionals' values weren't checked against measurements. Levels in wide-gap oxides and nitrides are probably less sure, since they move with the share of exact exchange. The large cell moved about 95% of r²SCAN's levels and bindings by 0.09 eV or less, though it tends to move a layered host's further. Searching 61 defects again, with three times the random moves, found a lower state in HSE06 for 5 of them, by 0.2 to 0.5 eV, and at 7 of 183 stable charges.", "definitions": "Each charge has the lowest sites, shape and spin that were found for it, so a level may join states on unlike sites. Levels are thermodynamic. Stable charges, structures and unlabelled values are HSE06's. A level at or just beyond an edge is of a localised state, and may lie inside the real gap, above all where HSE06's is too narrow. Another functional's values are for the same charges, from its own valence band, and may lie outside its own gap. They're left out where no such state was obtained in it, or its lowest isn't counted. A state isn't counted if a carrier has over 30% of its weight spread on the far half of the atoms, so shallow, hydrogen-like levels are missing, and such a donor or acceptor shows as charged across the gap. Nor is one in which the host breaks down at an extreme charge, by joining its anions with more holes than the parts bring or by further atoms leaving their sites, though most that have a milder charge's shape do count, as do most pairs with v_O at +2. Such states weren't searched in full. A state's energy is its cell's less the perfect cell's, with its electrons exchanged at the valence band's top and no reservoir for its atoms. Its nearest atoms are in Å from its middle. An atom's moment is the spin in its share of the cell, which can be a neighbour's dangling bond's. A small v is a vacancy.", "notes_with_values_in_HSE06_unless_they_name_another_method": ["Some of these results are doubtful; see the notes after them."], "band_gap_eV": {"HSE06": 5.69, "PBE0": 6.45, "r2SCAN": 4.59}, "stable_charges_in_HSE06": [1, 0, -1], "charge_transition_levels": [{"transition": "(+1/0)", "above_valence_band_eV": {"HSE06": 0.24, "PBE0": 0.62}, "below_conduction_band_in_HSE06_eV": 5.45}, {"transition": "(0/-1)", "above_valence_band_eV": {"HSE06": 0.49, "PBE0": 0.87}, "below_conduction_band_in_HSE06_eV": 5.2}], "states": [{"method": "HSE06", "charge": 1, "stable_for_fermi_levels_eV": [0.0, 0.24], "net_spin_μB": 2, "structure": "One Lu lies on a 7-fold site of Hf, with 7 O at 2.14 to 2.35 Å. Its largest moments, in μB, are 0.81 on O and 0.80 on O.", "energy_eV": {"HSE06": 992.464}, "of_which_Kumagai_Oba_correction_eV": 0.061, "nearest_atoms": ["Lu 0.00 0.00 0.00", "O 1.91 0.92 0.30", "O -0.66 1.44 -1.47", "O -1.07 1.47 1.25", "O 1.27 -1.75 -0.60", "O -1.51 -1.28 1.08", "O -1.06 -1.19 -1.66", "O 0.89 -0.80 2.02"], "next_state_found": {"method": "HSE06", "higher_by_eV": {"HSE06": 0.06}, "net_spin_μB": 2, "structure": "One Lu lies on a 7-fold site of Hf, with 7 O at 2.18 to 2.26 Å. Its largest moments, in μB, are 0.77 on O and 0.74 on O."}}, {"method": "HSE06", "charge": 0, "stable_for_fermi_levels_eV": [0.24, 0.49], "net_spin_μB": 1, "structure": "One Lu lies on a 7-fold site of Hf, with 7 O at 2.14 to 2.32 Å. Its largest moments, in μB, are 0.80 on O.", "energy_eV": {"HSE06": 992.699}, "of_which_Kumagai_Oba_correction_eV": 0, "nearest_atoms": ["Lu 0.00 0.00 0.00", "O 1.88 0.97 0.25", "O -0.65 1.46 -1.50", "O -1.09 1.52 1.21", "O 0.85 -0.80 1.91", "O 1.33 -1.63 -0.76", "O -1.57 -1.25 1.01", "O -1.06 -1.18 -1.70"], "next_state_found": {"method": "HSE06", "higher_by_eV": {"HSE06": 0.1}, "net_spin_μB": 1, "structure": "One Lu lies on a 7-fold site of Hf, with 7 O at 2.14 to 2.28 Å. Its largest moments, in μB, are 0.78 on O."}}, {"method": "HSE06", "charge": -1, "stable_for_fermi_levels_eV": [0.49, 5.69], "net_spin_μB": 0, "structure": "One Lu lies on a 7-fold site of Hf, with 7 O at 2.14 to 2.33 Å.", "energy_eV": {"HSE06": 993.185}, "of_which_Kumagai_Oba_correction_eV": 0.117, "nearest_atoms": ["Lu 0.00 0.00 0.00", "O 1.82 1.09 0.32", "O 1.20 -1.61 -0.75", "O -0.70 1.51 -1.47", "O 0.77 -0.70 1.98", "O -1.63 -1.19 1.04", "O -1.14 1.58 1.23", "O -1.17 -1.11 -1.68"]}], "search": {"charges_tried": [-3, -2, -1, 0, 1, 2], "r2SCAN_relaxations_in_the_small_cell": 294, "r2SCAN_relaxations_in_the_main_cell": 16, "HSE06_relaxations": 17}, "host_crystal": {"lattice": "relaxed in r²SCAN", "primitive_cell_Å": ["5.1140 0.0000 -0.0063", "0.0000 5.1815 0.0000", "-0.8642 0.0000 5.2243"], "atoms_Å": ["Hf 0.8923 0.2168 1.5230", "Hf 3.3574 4.9648 3.6950", "Hf 3.7896 2.8075 1.0828", "Hf 0.4602 2.3740 4.1351", "O -0.1845 3.8465 2.7241", "O 4.4343 1.3350 2.4938", "O 4.0022 1.2557 5.1060", "O 0.2476 3.9258 0.1120", "O 1.6318 0.8613 3.4243", "O 2.6180 4.3202 1.7937", "O 2.1859 3.4521 4.4058", "O 2.0639 1.7294 0.8121"], "static_permittivity_in_r2SCAN_xx_yy_zz": [19.8, 18.3, 15.0], "supercells": {"small": {"atoms": 96, "nearest_image_Å": 10.6}, "main": {"atoms": 144, "nearest_image_Å": 12.4, "matrix": [[-1, 2, -1], [1, 2, 1], [2, -1, -1]], "k_point": [0.23, -0.23, -0.208]}, "large": {"atoms": 288, "nearest_image_Å": 15.9}}}, "notes_on_the_results": {"notes_with_values_in_HSE06_unless_they_name_another_method": ["Lu_Hf(+2) has a state in which atoms of the host have joined or left their sites to take the further holes, which isn't counted. It would lie under the less positive charges for a Fermi level below 0.54 eV.", "In HSE06 the host traps a hole by itself, 0.10 eV from the band's edge, so a further one that a defect holds no more than 0.05 eV deeper isn't counted."]}, "run_times": ["search of many r²SCAN relaxations, four at a time, in the small cell, 6 runs (96 atoms): 1,226 to 4,352 s each on 16 vCPUs (AMD EPYC).", "r²SCAN relaxation, in the main cell, 17 runs: 79 to 418 s each on 8 vCPUs (AMD EPYC).", "HSE06 band edges, in the primitive cell (12 atoms): 17 s on 32 vCPUs (AMD EPYC).", "r²SCAN band edges, in the primitive cell, 2 runs (12 atoms): 8 to 42 s each on 32 vCPUs (AMD EPYC).", "HSE06 relaxation, in the main cell, 18 runs: 7 to 52 s each on one H100.", "r²SCAN relaxation, in the large cell: 94 s on 32 vCPUs (AMD EPYC).", "r²SCAN relaxation, in the large cell, 2 runs: 7 to 14 s each on one H100.", "PBE0 relaxation, in the main cell, 5 runs: 7 to 26 s each on one H100.", "PBE0 band edges, in the primitive cell (12 atoms): 15 s on 32 vCPUs (AMD EPYC)."]}